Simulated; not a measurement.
{"formula": "Pd8GaTe2", "space_group": "Immm", "property": "relaxed structure and formation energy", "method": {"name": "r²SCAN", "program": "dft", "known_error": "On alloys and other crystals with few anions or none in our tests, it missed measured formation enthalpies by 0.05 eV per atom and volumes by 1.5% on average. Its competing phases and elements may have used any of our builds. Put on one zero, their energies agreed within 0.13 meV per atom in nine of ten, but about one magnetic run in fifty ended in another state."}, "notes": ["A learned potential took the relaxation's first steps, and DFT finished it. No distortion of lower symmetry was looked for, except any that an order of spins or orbitals brings, so the crystal may be unstable against one.", "The values with spin–orbit coupling rest on a further run, with no atom moved. All the others leave it out.", "The hull is built from a list of measured and predicted phases of these elements, in the same method. Most of those were relaxed by a learned potential and then loosely by DFT, which in a few left the potential's cell as it was.", "In our tests the cohesive energies of 22 transition metals missed by 0.4 eV per atom on average, and a compound carries its elements' errors in proportion.", "The states at the Fermi level are averaged over about 0.1 eV.", "A label such as Pd1 counts that element's sites, in the structure's order."], "values": {"formation_energy_eV_per_atom": -0.331, "energy_above_hull_meV_per_atom": 49, "cohesive_energy_eV_per_atom": 3.98, "band_gap_eV": 0.0, "states_at_fermi_level_per_eV_per_atom": 0.51, "unenhanced_sommerfeld_coefficient_mJ_per_K2_per_mol_of_atoms": 1.21, "density_g_per_cm3": 10.54, "volume_Å3_per_atom": 16.84, "magnetic_order": "none", "formation_energy_with_spin_orbit_eV_per_atom": -0.321, "band_gap_with_spin_orbit_eV": 0.0, "states_at_fermi_level_with_spin_orbit_per_eV_per_atom": 0.52, "dimensions_of_bonding": 3, "is_polar": false, "nearest_neighbours_Å": {"Pd–Ga": 2.52, "Pd–Te": 2.64}, "neighbours": {"Pd1": "2 Te at 2.64 Å, 7 Pd (2 at 2.77, 4 at 2.85 and 1 at 3.03 Å) and 2 Ga at 3.05 Å", "Pd2": "2 Ga at 2.52 Å, 9 Pd at 2.77 to 3.14 Å and 2 Te at 3.10 Å", "Pd3": "3 Te (1 at 2.73 and 2 at 2.74 Å), 1 Ga at 2.80 Å and 7 Pd at 2.83 to 3.14 Å", "Ga": "12 Pd (4 at 2.52, 4 at 2.80 and 4 at 3.05 Å) [distorted cuboctahedron]", "Te": "10 Pd (8 at 2.64 to 2.74 and 2 at 3.10 Å)"}, "lowest_mixture_of_other_formulas": [{"formula": "Pd5Te", "space_group": "C2/m", "share_of_atoms": 0.374, "formation_energy_eV_per_atom": -0.208, "structure_is_by_analogy": true}, {"formula": "Pd13Ga5", "space_group": "C2/m", "share_of_atoms": 0.327, "formation_energy_eV_per_atom": -0.558, "structure_is_from": "the Materials Project"}, {"formula": "Pd3Te2", "space_group": "R32", "share_of_atoms": 0.299, "formation_energy_eV_per_atom": -0.398, "structure_is_from": "OQMD"}], "energy_above_that_mixture_meV_per_atom": 49}, "structure": {"cell": {"a": 4, "b": 7.634, "c": 12.135}, "sites": [["Pd", "4g", 0, 0.3013, 0], ["Pd", "4i", 0, 0, 0.1268], ["Pd", "8l", 0, 0.244, 0.3349], ["Ga", "2b", 0, 0.5, 0.5], ["Te", "4j", 0.5, 0, 0.3221]], "relaxed_in": "r²SCAN", "before_relaxation": {"source": "a calculated one from the Alexandria database", "space_group": "Immm", "cell": {"a": 4.088, "b": 7.679, "c": 12.057}, "sites": [["Pd", "4g", 0, 0.3035, 0], ["Pd", "4i", 0, 0, 0.1282], ["Pd", "8l", 0, 0.2406, 0.336], ["Ga", "2b", 0, 0.5, 0.5], ["Te", "4j", 0.5, 0, 0.3184]]}}, "notes_on_the_results": {"notes": ["Through its 2 Te, Pd1 shares an edge with 1 Pd, and corners with 16 Pd (Pd–Te–Pd 64 to 169°). Through its 2 Te, Pd2 shares edges with 2 Pd, and corners with 14 Pd (Pd–Te–Pd 58 to 129°). Through its 3 Te, Pd3 shares edges with 4 Pd, and corners with 19 Pd (Pd–Te–Pd 58 to 174°). That count leaves out Ga.", "The formation energy is relative to fcc Pd (ferromagnetic in r²SCAN, unlike the real metal; the moments lower that metal by about 10 meV per Pd atom), α-Ga and trigonal Te.", "Another structure of this formula, one from Alexandria in space group C2/m, lies 28 meV per atom below the crystal. That structure has a formation energy of −0.359 eV per atom and 16.6 Å³ per atom, and is listed with 11 atoms in its primitive cell. On its own mesh of k-points, that structure's gap is zero in r²SCAN.", "No lower state came from starting with parallel spins."]}, "run_times": {"relaxation_and_ground_state": ["The learned potential PET-MAD, first guess at the structure, which DFT may not use (11 atoms): 15 s on 4 vCPUs (AMD EPYC).", "r²SCAN single point, 4 runs (11 atoms): from 19 s (189 k-points, light settings) to 33 s (189 k-points, spin-polarised, light settings) on 4 vCPUs (Intel Xeon), summing to 1.7 min.", "r²SCAN single point (11 atoms, 540 k-points): 16 s on 16 vCPUs (Intel Xeon).", "r²SCAN relaxation (11 atoms, 225 k-points, 11 steps): 30 s on 16 vCPUs (Intel Xeon).", "r²SCAN single point with band energies (11 atoms, 288 k-points, bands at 192 k-points): 15 s on 16 vCPUs (Intel Xeon).", "r²SCAN single point with density of states (11 atoms, 128 k-points, 1,024-point k-mesh for the density of states): 15 s on 16 vCPUs (Intel Xeon).", "r²SCAN+SOC single point with density of states (11 atoms, 128 k-points, 1,024-point k-mesh for the density of states): 56 s on 16 vCPUs (Intel Xeon).", "Together these used 43 vCPU-minutes."]}}